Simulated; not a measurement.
{"series": "N adatoms on faces of Ru", "what_changes": "the face", "about": "These values are gathered from the members' own records, and the series may have further members that aren't given here. A pair of members is compared in the methods that have both. The methods disagree on it if two put it in opposite orders, each by more than any stated margin, and it's otherwise too close to tell if one is within that margin. Signs are counted likewise. A percentage is null where the mean size is within the margin. Agreement between methods doesn't show that they're right.", "quantities": [{"quantity": "barrier for hopping, in the easiest direction, in eV", "methods_and_checks": ["Plane-wave PAW in the DFT code. Sites and paths were searched on a learned potential that was corrected to each member's first method, and were converged in every semilocal one, while any hybrid's values are single points. A barrier for hopping is the highest saddle on the lowest route that was found from the adatom's lowest site to a copy of it, less that site's energy. On flat faces, mostly of metals, r²SCAN+rVV10's barriers have a median error of 26% against 87 measurements, which misses our mark of 20%."], "members": [{"member": "Ru(0001)", "note": "Its own record lists a doubt.", "r²SCAN+rVV10": 0.949, "PBEsol": 0.943, "RPBE": 0.85}, {"member": "Ru(10-10)", "note": "Its own record lists a doubt.", "PBEsol": 0.682, "r²SCAN+rVV10": 0.659, "RPBE": 0.62}], "agreement": {"margin": 0.02, "all methods": {"on_each_member's_sign": {"agree": 2, "disagree": 0}, "on_each_pair's_order": {"agree": 1, "disagree": 0}}, "PBEsol against r²SCAN+rVV10": {"on_each_member's_sign": {"agree": 2, "disagree": 0}, "on_each_pair's_order": {"agree": 1, "disagree": 0}, "mean_difference": 0.0085, "mean_absolute_difference_as_percent_of_the_mean_size": 1.8, "mean_absolute_difference_in_changes_between_members_as_percent_of_their_mean_size": 10.0}, "RPBE against r²SCAN+rVV10": {"on_each_member's_sign": {"agree": 2, "disagree": 0}, "on_each_pair's_order": {"agree": 1, "disagree": 0}, "mean_difference": -0.069, "mean_absolute_difference_as_percent_of_the_mean_size": 8.6, "mean_absolute_difference_in_changes_between_members_as_percent_of_their_mean_size": 20.7}}}, {"quantity": "adsorption energy, in eV", "methods_and_checks": ["Plane-wave PAW in the DFT code. Sites and paths were searched on a learned potential that was corrected to each member's first method, and were converged in every semilocal one, while any hybrid's values are single points. An adsorption energy is from the clean slab and the free atom, and is negative where the atom binds. Against 26 measured adsorption energies of metal atoms, nearly all on metals, r²SCAN+rVV10's median error is 26% (0.53 eV; always guessing the measured median gives 15%), and it binds too strongly in 21. That misses our mark of 10%."], "members": [{"member": "Ru(0001)", "note": "Its own record lists a doubt.", "r²SCAN+rVV10": -6.136, "PBEsol": -6.823, "RPBE": -5.905}, {"member": "Ru(10-10)", "note": "Its own record lists a doubt.", "PBEsol": -6.37, "r²SCAN+rVV10": -5.566, "RPBE": -5.453}], "agreement": {"margin": 0.02, "all methods": {"on_each_member's_sign": {"agree": 2, "disagree": 0}, "on_each_pair's_order": {"agree": 1, "disagree": 0}}, "PBEsol against r²SCAN+rVV10": {"on_each_member's_sign": {"agree": 2, "disagree": 0}, "on_each_pair's_order": {"agree": 1, "disagree": 0}, "mean_difference": -0.746, "mean_absolute_difference_as_percent_of_the_mean_size": 12.7, "mean_absolute_difference_in_changes_between_members_as_percent_of_their_mean_size": 20.5}, "RPBE against r²SCAN+rVV10": {"on_each_member's_sign": {"agree": 2, "disagree": 0}, "on_each_pair's_order": {"agree": 1, "disagree": 0}, "mean_difference": 0.172, "mean_absolute_difference_as_percent_of_the_mean_size": 2.9, "mean_absolute_difference_in_changes_between_members_as_percent_of_their_mean_size": 20.7}}}]}